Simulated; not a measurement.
{"formula": "Ti2ZnGa", "space_group": "Fm-3m", "property": "orbital make-up of the electronic states", "method": {"name": "r²SCAN, with Löwdin's projections of the states", "program": "our DFT code", "known_error": "In our tests on 61 crystals, our DFT code and VASP agreed within 0.05 eV on a centre and 1 point on a share nine times in ten, but another choice of orbitals often changes a share by 10 to 60% of itself, and typically moves a centre by 0.1 eV, or by 0.3 for an early metal's d and 0.7 for a metal's p."}, "notes": ["Our DFT code projects the states on free atoms' orbitals, made orthogonal by Löwdin's method, and our own script averages over energy, so counts and shares are approximate.", "A shell's centre is the mean energy of the middle 80% of its filled states, over all its element's atoms, and its marks are the means around their 10% and 90% points. Its count includes its share of the bonds, so a formally empty shell has one too.", "In our tests against measurement (in arXiv:1505.05245 and arXiv:2007.11150), r²SCAN put the d states of Zn and Cd 1.6 to 3.2 eV too high.", "Energies are from the Fermi level, and states are counted down to −17 eV. A shell may have gaps between its marks, so its centre is a mean and needn't be a level. Weight in a distant band can pull a mark far out, and the centre too.", "Densities of states are of both spins, and are converged to about 5%, except beside narrow peaks and in dips. Those at the Fermi level are averaged over about 0.1 eV, so beside a steep edge they take in its tail.", "The rest of the states lies in shells that aren't named, such as most elements' outer s, or in no orbital, as between the atoms. Most metals' empty p shells aren't projected on, so their neighbours' counts and shares take in part of that weight."], "caution": "The crystal's structure or ground state is in some doubt; see the notes after the results.", "structure": {"cell": {"a": 6.27}, "sites": [["Ti", "8c", 0.25, 0.25, 0.25], ["Zn", "4a", 0, 0, 0], ["Ga", "4b", 0.5, 0.5, 0.5]], "relaxed_in": "r²SCAN", "starting_structure": "a calculated one from the Alexandria database"}, "values": {"filled_shells": {"Ti 3d": {"electrons_per_atom": 3.1, "centre_eV": -1.72, "lower_mark_eV": -4.9, "upper_mark_eV": -0.3}, "Zn 3d": {"electrons_per_atom": 9.9, "centre_eV": -7.76, "lower_mark_eV": -7.9, "upper_mark_eV": -7.5}, "Ga 4s": {"electrons_per_atom": 1.3, "centre_eV": -7.25, "lower_mark_eV": -8.9, "upper_mark_eV": -4.5}, "Ga 4p": {"electrons_per_atom": 2.9, "centre_eV": -3.09, "lower_mark_eV": -6.2, "upper_mark_eV": -1.5}}, "states_at_the_fermi_level_per_eV_per_atom": 0.6, "mean_states_per_eV_per_atom_in_ranges_from_the_fermi_level": {"−1.5 to 0 eV": 0.64, "−0.3 to 0 eV": 0.62, "0 to 0.3 eV": 0.79, "0 to 1.5 eV": 1.19}, "shares_at_the_fermi_level_percent": {"Ti 3d": 89, "Ga 4p": 3, "the rest": 7}, "states_at_the_fermi_level_per_eV_per_atom_of_its_element": {"Ti 3d": 1.06, "Zn 3d": 0.011, "Ga 4s": 0.007, "Ga 4p": 0.077}}, "ground_state": {"method": "r²SCAN", "program": "our DFT code", "energy_above_hull_meV_per_atom": 90, "magnetic_order": "ferromagnetic", "kind_of_order_is_decided_in_this_method": false}, "notes_on_the_results": {"notes": ["Within 1.5 eV of the Fermi level the density of states, per eV and atom and averaged over about 0.1 eV, is highest (1.49) at +1.35 eV. Within 1.5 eV of the Fermi level it is lowest (0.54) at −0.60 eV.", "The remaining notes are on the crystal's structure and ground state.", "Another structure of this formula, one from OQMD in space group P4/mmm, lies 78 meV per atom below the crystal.", "The magnetic order is undecided, since the lowest states are too close to rank with confidence. DFT often gives a metal weak moments that the real one lacks, so this one's may not be real."]}, "run_times": {"this_property": ["Our DFT code, r²SCAN single point with density of states (4 atoms, 10×10×10 k-mesh, 18×18×18 k-mesh for the density of states, spin-polarised): 41 s on 4 vCPUs (Intel Xeon)."]}}